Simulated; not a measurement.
{"formula": "BaMoON2", "space_group": "C222_1", "property": "Seebeck coefficient against doping and temperature", "of": {"carriers": "holes"}, "method": {"name": "Boltzmann equation at a constant relaxation time, on HSE06's bands with spin–orbit coupling, as our own script fitted them to its levels and r²SCAN's", "program": "The DFT code and BoltzTraP2 26.3.1", "known_error": "In our only tests with gaps over 1 eV in r²SCAN, on three oxides and TiCoSb, whose gaps reach 2.2 eV, it fell short of all 14 measured coefficients, typically by a third. Our checks add no k-points between the lines that a note describes, so a value can occasionally be off by several times what they show, above all where many bands cross near an edge, as in a supercell."}, "notes": ["Each mass is that of one parabolic band with as many holes and the same conductivity or Seebeck coefficient.", "The values without an axis are for grains of all orientations side by side.", "While one sign of carrier conducts, the coefficient depends on how the relaxation time changes with energy, and not on its length. The second set of values has scattering in proportion to the density of states, which in doped crystals missed measurements by more, nearly always falling short, and sometimes had the wrong sign.", "Doping only moves the Fermi level in the static crystal's bands, which is crude at 10²¹ per cm³. Phonon drag and polarons are left out, and whether the crystal can be so doped or so heated isn't calculated.", "The remaining notes are on the crystal's structure and ground state.", "The gap in r²SCAN is typically 20 to 30% too narrow, by our tests."], "caution": "Some of these results are doubtful; see the notes after them.", "structure": {"cell": {"a": 5.992, "b": 10.04, "c": 14.326}, "sites": [["Ba", "4b", 0, 0.0014, 0.25], ["Ba", "8c", 0.0352, 0.3357, 0.396], ["Mo", "4a", 0.9272, 0, 0], ["Mo", "8c", 0.0476, 0.3251, 0.6452], ["O", "4b", 0, 0.5289, 0.25], ["O", "8c", 0.228, 0.2495, 0.7445], ["N", "8c", 0.0059, 0.1667, 0.581], ["N", "8c", 0.2416, 0.4214, 0.9179], ["N", "8c", 0.2457, 0.0904, 0.0817]], "relaxed_in": "r²SCAN", "starting_structure": "a guess, made by putting other elements into another crystal's structure, and relaxing or resizing it with learned potentials"}, "values": {"net_doping_per_cm3": [1e+18, 1e+19, 1e+20, 1e+21], "seebeck_coefficient_microvolt_per_K": {"300 K": [590, 396, 236, 143], "600 K": [761, 563, 369, 190], "900 K": [809, 610, 413, 219]}, "seebeck_coefficient_with_scattering_by_density_of_states_microvolt_per_K": {"300 K": [471, 275, 95, 3], "600 K": [620, 423, 230, 79], "900 K": [704, 506, 310, 137]}, "seebeck_coefficient_by_axis_microvolt_per_K": {"a": {"300 K": [566, 372, 210, 139], "600 K": [750, 552, 359, 188], "900 K": [811, 613, 416, 225]}, "b": {"300 K": [618, 425, 264, 152], "600 K": [777, 579, 383, 197], "900 K": [814, 615, 417, 220]}, "c": {"300 K": [557, 362, 197, 109], "600 K": [716, 518, 324, 151], "900 K": [775, 577, 380, 190]}}, "conductivity_over_relaxation_time_1e18_per_ohm_m_s": {"300 K": [0.015, 0.15, 1.3, 8.5], "600 K": [0.0085, 0.085, 0.83, 7.2], "900 K": [0.0066, 0.066, 0.66, 6.1]}, "conductivity_over_relaxation_time_by_axis_1e18_per_ohm_m_s": {"a": {"300 K": [0.015, 0.14, 1.2, 6.6], "600 K": [0.0071, 0.07, 0.68, 5.7], "900 K": [0.0054, 0.054, 0.53, 4.9]}, "b": {"300 K": [0.022, 0.21, 1.9, 16], "600 K": [0.015, 0.15, 1.5, 13], "900 K": [0.012, 0.12, 1.2, 11]}, "c": {"300 K": [0.0086, 0.084, 0.67, 3.4], "600 K": [0.0035, 0.034, 0.33, 2.5], "900 K": [0.0022, 0.022, 0.22, 1.9]}}, "undoped_seebeck_coefficient_microvolt_per_K": {"900 K": -616}, "undoped_seebeck_coefficient_with_scattering_by_density_of_states_microvolt_per_K": {"900 K": -939}, "undoped_seebeck_coefficient_by_axis_microvolt_per_K": {"a": {"900 K": -557}, "b": {"900 K": -612}, "c": {"900 K": -740}}, "undoped_conductivity_over_relaxation_time_1e18_per_ohm_m_s": {"900 K": 8.4e-05}, "undoped_conductivity_over_relaxation_time_by_axis_1e18_per_ohm_m_s": {"a": {"900 K": 6.1e-05}, "b": {"900 K": 0.00016}, "c": {"900 K": 3.5e-05}}, "undoped_carriers_of_each_sign_per_cm3": {"900 K": 2800000000000000.0}, "fermi_level_below_the_valence_band_top_eV": {"300 K": [-0.1, -0.04, 0.02, 0.11], "600 K": [-0.31, -0.19, -0.07, 0.07], "900 K": [-0.53, -0.35, -0.17, 0.02]}, "conductivity_mass_in_electron_masses": {"300 K": [1.9, 1.9, 2.2, 3.3], "600 K": [3.3, 3.3, 3.4, 3.9], "900 K": [4.2, 4.3, 4.3, 4.6]}, "seebeck_mass_in_electron_masses": {"300 K": [2.1, 2.2, 2.8, 5.7], "600 K": [4.0, 4.0, 4.1, 4.4], "900 K": [3.8, 3.8, 3.8, 3.8]}, "highest_power_factor_over_relaxation_time_1e10_W_per_m_K2_s": {"300 K": 17, "600 K": 26, "900 K": 29}, "doping_at_that_power_factor_per_cm3": {"300 K": 1e+21, "600 K": 1e+21, "900 K": 1e+21}, "seebeck_coefficient_at_that_power_factor_microvolt_per_K": {"300 K": 143, "600 K": 190, "900 K": 219}, "gap_of_these_bands_eV": 1.85}, "ground_state": {"method": "r²SCAN", "program": "dft", "energy_above_hull_meV_per_atom": 0, "magnetic_order": "none"}, "notes_on_the_results": {"notes": ["The bands are r²SCAN's, corrected by a fit to HSE06's own levels at 36 k-points. Near the edges the fit misses a point that is left out of it by about 3 meV, on average.", "The bands have a gap of 1.85 eV, against a gap of 1.21 eV in r²SCAN with spin–orbit coupling.", "The sums count the calculated bands' states within 1.2 eV of the band edges, with BoltzTraP2's limit on the Fermi function's argument (fd._FD_XMAX) set to 60. For the second set, our script finds the mean squared velocity at each energy in bins of 0.005 meV, on up to eight randomly shifted k-meshes.", "BoltzTraP2 interpolated the bands from 486 k-points that symmetry leaves distinct, and misses further points near the edges by about 2 meV. The crystal's lattice planes lie up to 14.3 Å apart, so each k-point near a band edge was put on a line of 16 across the zone, at right angles to those planes. As a check, the sums were repeated with lines of half as many, and with a Fourier series that is smoother from one line to the next, each time with other random shifts. That changes the given tables of Seebeck coefficients and conductivities by 5% or less, with a coefficient's size taken as at least 86 μV/K and at most 500.", "The undoped values hang on the gap, and the coefficient above all on the assumption that electrons and holes have the same relaxation time. At 900 K they hold only for a perfect crystal, since a real one's defects can outnumber so few carriers. At 300 and 600 K so few carriers cross the gap that they aren't given.", "The highest power factor is sought among the dopings of 10¹⁷ to 10²¹ per cm³ that give the coefficient the carriers' own sign, and leave the Fermi level within 0.5 eV of the gap. At 300, 600 and 900 K it is still rising at one of those limits."]}, "run_times": {"this_property": ["r²SCAN+SOC single point with band energies, 7 runs (30 atoms, 24 k-points): from 30 s (bands at 17 k-points) to 2.2 min (bands at 34 k-points) on 16 vCPUs, summing to 7.9 min.", "Gaussian-process model of a hybrid's correction to the bands, 3 runs: 1 to 3 s each on 4 vCPUs (AMD EPYC), summing to 5 s.", "HSE06+SOC single point with band energies, 5 runs (30 atoms, 12 k-points, bands at 6 k-points, light settings): 5.0 to 7.0 min each on 32 vCPUs (Intel Xeon), summing to 28 min.", "r²SCAN+SOC single point with band energies, 6 runs (30 atoms, 24 k-points, bands at 59 k-points): 3.2 to 9.3 min each on 16 vCPUs (Intel Xeon), summing to 32 min.", "BoltzTraP2, band interpolation and Boltzmann transport, 3 runs (30 atoms, 40 bands): from 32 s (264 irreducible k-points) to 52 s (486 irreducible k-points) on 4 vCPUs (AMD EPYC), summing to 2.2 min.", "Together these used 26 vCPU-hours."]}}